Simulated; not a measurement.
{"formula": "W3Te4Se2", "space_group": "P3m1", "property": "lattice thermal conductivity", "of": {"temperature_K": 300}, "method": {"name": "harmonic phonons by finite displacements in r²SCAN+rVV10", "program": "Our DFT code for the forces and phonopy 4.13 for the interpolation, with our own scripts for the force constants and sums", "known_error": "In our tests of r²SCAN, 11 of 136 crystals with a measured structure had an imaginary mode, and in 7 crystals whose lowest mode was at 20i to 73i cm⁻¹, VASP's lay within 9 cm⁻¹ of it."}, "notes": ["The values leave out spin–orbit coupling.", "The remaining notes are on the crystal's structure and ground state.", "The ground state's two gaps alone don't show whether spin–orbit coupling has inverted the bands.", "With spin–orbit coupling a gap in r²SCAN+rVV10 is usually too narrow, unless the bands are inverted, so it needn't be nearer the real one than the gap without."], "caution": "Some of these results are doubtful; see the notes after them.", "structure": {"cell": {"a": 3.451, "c": 21.485}, "sites": [["W", "1a", 0, 0, 0], ["W", "1a", 0, 0, 0.348], ["W", "1b", "1/3", "2/3", 0.6652], ["Te", "1a", 0, 0, 0.5798], ["Te", "1a", 0, 0, 0.7506], ["Te", "1b", "1/3", "2/3", 0.0853], ["Te", "1b", "1/3", "2/3", 0.9146], ["Se", "1b", "1/3", "2/3", 0.2729], ["Se", "1b", "1/3", "2/3", 0.4232]], "relaxed_in": "r²SCAN+rVV10", "starting_structure": "a calculated one from the Alexandria database"}, "values": {"conductivity_W_per_m_K": null}, "ground_state": {"method": "r²SCAN+rVV10", "program": "our DFT code", "energy_above_hull_meV_per_atom": 61, "magnetic_order": "none"}, "notes_on_the_results": {"notes": ["No conductivity was calculated, since the Boltzmann equation needs every phonon to be real.", "There are imaginary modes at 1 of the 4 wavevectors that were calculated. The lowest calculated mode is 8i cm⁻¹ at A. It has 46% of its kinetic energy on W, 37% on Te and 17% on Se, and moves the atoms mostly perpendicular to c. So the crystal would probably distort at 0 K, unless zero-point motion prevents it. Heat can make such a structure stable, which harmonic phonons can't show.", "The remaining notes are on the crystal's structure and ground state.", "In r²SCAN+rVV10, a gap as narrow as this crystal's is often half the real one, or less."]}, "run_times": {"this_property": ["Our DFT code, r²SCAN+rVV10 single point (9 atoms, 288 k-points): 28 s on 4 vCPUs (AMD EPYC).", "Our DFT code, r²SCAN+rVV10 single point, 63 runs: from 20 s (9 atoms, 288 k-points) to 62 s (18 atoms, 144 k-points) on 16 vCPUs (AMD EPYC), summing to 38 min.", "Our DFT code, r²SCAN DFPT permittivity and Born charges with their ground state (9 atoms, 225 k-points, further k-points of its own for the field's response): 70 s on 16 vCPUs (AMD EPYC).", "phonopy, phonon spectrum and thermal properties from given force constants (9 atoms): 3 s on 4 vCPUs (AMD EPYC).", "phonopy, phonon density of states from given force constants (9 atoms): 2 s on 4 vCPUs (AMD EPYC).", "Together these used 10 vCPU-hours."]}}